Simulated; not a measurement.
{"formula": "MgZrN2", "space_group": "I4_1/amd", "property": "point defect", "of": {"defect": "Li on Mg's site"}, "method": {"name": "HSE06 supercell at one k-point, with the atoms held where r²SCAN left them after a search in PBEsol, and corrected for its size", "program": "VASP 6.6.1, with our DFT code for the band gap and the permittivities, and pydefect 0.10.1 for the correction", "known_error": "Only two deep acceptors' levels were checked, which were 0.06 and 0.13 eV deeper than measured."}, "notes": ["Charges from +1 to −1 were calculated, in a supercell of 80 atoms whose images lie 10.0 Å apart. There, at one mean-value k-point, away from Γ, VASP relaxed nine defect structures with PBEsol, and then, with r²SCAN, the best at each charge that the defect held. A relaxation stops, often at its first step in the second functional, once it is predicted to gain under 4 meV more in the first or 8 meV in the second, and that gain is counted. One that runs out of steps may have up to 50 meV left. The size correction (after Kumagai and Oba) uses a static permittivity of 42 to 56 by axis.", "Only the nearest neighbours are listed, so longer bonds may be left out.", "A shallow level's depth isn't the hybrid's own, since the model takes its mass and permittivity from the study in r²SCAN."], "caution": "Some of these results are doubtful; see the notes after them.", "structure": {"origin_choice": 2, "cell": {"a": 4.457, "c": 9.209}, "sites": [["Mg", "4a", 0, 0.75, 0.125], ["Zr", "4b", 0, 0.25, 0.375], ["N", "8e", 0, 0.25, 0.1347]], "relaxed_in": "r²SCAN", "starting_structure": "a calculated one from the Materials Project"}, "values": {"host_band_gap_eV": 1.6, "stable_charges": [0, -1], "transition_levels": [{"charges": "0/-1", "above_valence_band_eV": 0.0, "below_conduction_band_eV": 1.6, "kind": "shallow acceptor"}]}, "ground_state": {"method": "r²SCAN", "program": "our DFT code", "energy_above_hull_meV_per_atom": 0, "magnetic_order": "none"}, "notes_on_the_results": {"notes": ["VASP then ran HSE06 on two of the defect's structures and on the perfect cell, with the atoms held. Those are the states that were stable in r²SCAN or might become so, and the hybrid hasn't tested any other charge. The valence-band top is the perfect cell's highest level, moved by r²SCAN's step from its k-point to the true top, and the gap of 1.6 eV is HSE06's by our DFT code.", "As the Fermi level rises through the gap, the defect's charge goes from 0 to −1. (0/−1) is shallow: no deeper state of its hole was found, and a hydrogen-like model with a calculated band mass of 0.62 free-electron masses binds it by under 0.01 eV. No positive state was found to be stable in the gap.", "Counting from the valence-band top, the study from r²SCAN's energies, in the same gap, has (0/−1) shallow, under 0.01 eV from the valence-band top by a hydrogen-like model.", "At a charge of −1, it has 6 N at 2.26 to 2.46 Å, where Mg had 6 N at 2.23 to 2.39 Å.", "In HSE06 some of the charge is in a band at a charge of 0, so that state is left out.", "These further numbers aren't settled. A state at a charge of 0 isn't counted, since some of the charge is in a band. If it is counted, then by HSE06's own states, at 0 and −1, (0/−1) lies 0.04 eV inside the valence band. The energy of so spread a hole depends on the cell. At its one k-point, the perfect crystal's highest filled level lies 0.26 eV below the valence-band top, and the hole gains up to 0.14 eV by exchange with itself.", "The remaining notes are on the crystal's structure and ground state.", "At its size, the gap in r²SCAN is typically 20 to 40% too narrow, by our tests, and can be under half the real one."]}, "run_times": {"this_property": ["Our DFT code, r²SCAN single point (8 atoms, 5×5×5 k-mesh): 2 s on 4 vCPUs (AMD EPYC 9R45).", "Our DFT code, HSE06 single point (8 atoms, 147 k-points): 9.7 min on 16 vCPUs (Intel Xeon).", "Our DFT code, r²SCAN single point with band energies (8 atoms, 245 k-points, bands at 4 k-points): 4 s on 4 vCPUs (Intel Xeon 6975P-C).", "Our DFT code, r²SCAN DFPT Γ-point phonons, permittivity and Born charges with their ground state (8 atoms, 245 k-points, 980-point k-mesh for the density and further k-points of its own for the field's response): 32 s on 16 vCPUs (Intel Xeon).", "pydefect, finite-size charge corrections, 11 runs: 2 to 4 s each on 4 vCPUs, summing to 28 s.", "Its runs, timed or not, include those on the perfect crystal, and the semilocal search for the defect's structures."]}}